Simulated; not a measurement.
{"formula": "Ca3InSn3", "space_group": "C2/m", "property": "electric field gradients and quadrupole couplings", "method": {"name": "r²SCAN", "program": "dft", "known_error": "In our tests on 74 crystals, 83 quadrupole couplings of various elements lay typically 10% from the measured ones, and within 25% four times in five, though small ones can be far off."}, "notes": ["The gradients are for atoms at rest. Vzz is the tensor's principal value of largest size. A coupling is the size of eQVzz/h, for the isotope's tabulated quadrupole moment Q (Stone, IAEA, INDC(NDS)-0833, 2021). A site's number counts its element's sites in the structure's order.", "Spin–orbit coupling is left out, which can move the gradients at and beside In and Sn. In our tests it moved some heavy elements' by next to nothing, and Bi's in Bi₂Se₃ by over half."], "caution": "Some of these results are doubtful; see the notes after them.", "values": {"sites": {"Ca1": {"Vzz_1e21_V_per_m2": 1.58, "asymmetry": 0.23, "isotope": "43Ca", "quadrupole_coupling_size_MHz": 1.55, "highest_NQR_line_MHz": 0.331}, "Ca2": {"Vzz_1e21_V_per_m2": -0.81, "asymmetry": 0.72, "isotope": "43Ca", "quadrupole_coupling_size_MHz": 0.795, "highest_NQR_line_MHz": 0.161}, "Ca3": {"Vzz_1e21_V_per_m2": -0.93, "asymmetry": 0.84, "isotope": "43Ca", "quadrupole_coupling_size_MHz": 0.915, "highest_NQR_line_MHz": 0.181}, "In": {"Vzz_1e21_V_per_m2": 2.73, "asymmetry": 0.54, "Vzz_axis": "towards a neighbouring Sn", "isotope": "115In", "quadrupole_coupling_size_MHz": 50.9, "highest_NQR_line_MHz": 8.28}, "Sn1": {"Vzz_1e21_V_per_m2": 8.23, "asymmetry": 0.93}, "Sn2": {"Vzz_1e21_V_per_m2": -16.4, "asymmetry": 0.45}, "Sn3": {"Vzz_1e21_V_per_m2": -17.1, "asymmetry": 0.47}}}, "structure": {"cell": {"a": 11.823, "b": 4.812, "c": 15.144, "beta": 107.26}, "sites": [["Ca", "4i", 0.0105, 0, 0.3751], ["Ca", "4i", 0.1062, 0, 0.9248], ["Ca", "4i", 0.221, 0, 0.2232], ["In", "4i", 0.2877, 0, 0.6139], ["Sn", "4i", 0.3637, 0, 0.4459], ["Sn", "4i", 0.3881, 0, 0.9249], ["Sn", "4i", 0.4991, 0, 0.2238]], "relaxed_in": "r²SCAN", "starting_structure": "a calculated one from the Alexandria database"}, "ground_state": {"method": "r²SCAN", "program": "dft", "energy_above_hull_meV_per_atom": 37, "magnetic_order": "none"}, "notes_on_the_results": {"notes": ["By Löwdin's projections, In's p orbital along the axis of Vzz holds 0.69 electrons, and the two across it 0.76 each on average. These counts move charge from anions to cations, so they compare only between sites with like neighbours, and to about 0.03 electron. In our tests an imbalance of under 0.2 electron followed the gradient poorly.", "At Ca1, Ca2, Ca3, Sn1, Sn2 and Sn3, a coarser mesh of k-points may change the gradient by up to a quarter, or by 0.04 × 10²¹ V/m² where it is small.", "Where the asymmetry is near 1, Vzz's sign and axis say little."]}, "run_times": {"this_property": ["r²SCAN single point with electric field gradients, 2 runs (14 atoms): 21 s (240 k-points) and 29 s (432 k-points) on 16 vCPUs (AMD EPYC).", "r²SCAN single point (14 atoms, 240 k-points): 31 s on 16 vCPUs (Intel Xeon).", "Together these used 22 vCPU-minutes."]}}